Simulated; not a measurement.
{"series": "The ions of Ta(NtBu)Fₙ, in the gas", "what_changes": "the number of F ligands, n", "about": "These values are gathered from the members' own records, and the series may have further members that aren't given here. A pair of members is compared in the methods that have both. The methods disagree on it if two put it in opposite orders, each by more than any stated margin, and it's otherwise too close to tell if one is within that margin. Signs are counted likewise. A percentage is null where the mean size is within the margin. Agreement between methods doesn't show that they're right.", "quantities": [{"quantity": "the vertical ionisation energy, in eV", "methods_and_checks": ["Single points in PySCF, in a triple-zeta basis with diffuse functions (quadruple zeta for CCSD(T)), on ωB97X-D3(BJ) structures, with a shared spin–orbit shift and, unless the value is vertical, zero-point energy. A member may never have been made. The check that follows covers only the members that are marked as within it. On 24 measured vertical ionisation energies of transition metals' compounds (d⁰ and d¹⁰ halides and oxides, metallocenes and two carbonyls), ωB97M-V is off by a mean of 0.22 eV (2.3%), which passes the limit of 5% that was set beforehand, as do its trends."], "members": [{"member": "Ta(NtBu)", "note": "In ωB97M-V, Ta(NtBu)⁺ at the neutral's structure is a mixture of spins (⟨S²⟩ is 0.65, against 0.00 for a pure singlet), and no energy is corrected for that.", "ωB97M-V": 6.89, "PBE0-D3(BJ)": 6.73, "r²SCAN-D4": 6.6, "B2GP-PLYP-D3(BJ)": 6.73, "CCSD(T)": 6.92}, {"member": "Ta(NtBu)F", "note": "In ωB97M-V, Ta(NtBu)F is a mixture of spins (⟨S²⟩ is 0.31, against 0.00 for a pure singlet), and no energy is corrected for that.", "ωB97M-V": 7.34, "PBE0-D3(BJ)": 7.17, "r²SCAN-D4": 7.12, "B2GP-PLYP-D3(BJ)": 7.11, "CCSD(T)": 7.3}, {"member": "Ta(NtBu)F2", "ωB97M-V": 8.35, "PBE0-D3(BJ)": 8.38, "r²SCAN-D4": 8.41, "B2GP-PLYP-D3(BJ)": 8.28}, {"member": "Ta(NtBu)F3", "ωB97M-V": 9.72, "PBE0-D3(BJ)": 9.56, "r²SCAN-D4": 9.4, "B2GP-PLYP-D3(BJ)": 9.93}], "agreement": {"margin": 0.05, "all methods": {"on_each_member's_sign": {"agree": 4, "disagree": 0}, "on_each_pair's_order": {"agree": 6, "disagree": 0}}, "PBE0-D3(BJ) against ωB97M-V": {"on_each_member's_sign": {"agree": 4, "disagree": 0}, "on_each_pair's_order": {"agree": 6, "disagree": 0}, "mean_difference": -0.115, "mean_absolute_difference_as_percent_of_the_mean_size": 1.6, "mean_absolute_difference_in_changes_between_members_as_percent_of_their_mean_size": 6.3}, "r²SCAN-D4 against ωB97M-V": {"on_each_member's_sign": {"agree": 4, "disagree": 0}, "on_each_pair's_order": {"agree": 6, "disagree": 0}, "mean_difference": -0.192, "mean_absolute_difference_as_percent_of_the_mean_size": 2.8, "mean_absolute_difference_in_changes_between_members_as_percent_of_their_mean_size": 12.7}, "B2GP-PLYP-D3(BJ) against ωB97M-V": {"on_each_member's_sign": {"agree": 4, "disagree": 0}, "on_each_pair's_order": {"agree": 6, "disagree": 0}, "mean_difference": -0.0625, "mean_absolute_difference_as_percent_of_the_mean_size": 2.1, "mean_absolute_difference_in_changes_between_members_as_percent_of_their_mean_size": 14.8}, "CCSD(T) against ωB97M-V": {"on_each_member's_sign": {"agree": 2, "disagree": 0}, "on_each_pair's_order": {"agree": 1, "disagree": 0}, "mean_difference": -0.005, "mean_absolute_difference_as_percent_of_the_mean_size": 0.5, "mean_absolute_difference_in_changes_between_members_as_percent_of_their_mean_size": 15.6}}}, {"quantity": "the adiabatic ionisation energy, in eV", "methods_and_checks": ["Single points in PySCF, in a triple-zeta basis with diffuse functions (quadruple zeta for CCSD(T)), on ωB97X-D3(BJ) structures, with a shared spin–orbit shift and, unless the value is vertical, zero-point energy. A member may never have been made. Each ion has the lowest form that any start reached. Other isomers weren't searched for, and may lie lower. The check that follows covers only the members that are marked as within it. On 23 measured adiabatic ionisation energies of transition metals' compounds (small oxides, carbonyls, Cp compounds and three monofluorides), ωB97M-V is off by a mean of 0.22 eV (2.9%), which passes the limit of 5% that was set beforehand, as do its trends."], "members": [{"member": "Ta(NtBu)", "note": "The methods disagree on the spin of Ta(NtBu)⁺: the triplet is lower in PBE0-D3(BJ) and r²SCAN-D4, by up to 0.06 eV. The relaxed Ta(NtBu)⁺ is taken as the singlet in every method. In ωB97M-V, Ta(NtBu)⁺ is a mixture of spins (⟨S²⟩ is 0.63, against 0.00 for a pure singlet), and no energy is corrected for that.", "ωB97M-V": 6.89, "PBE0-D3(BJ)": 6.74, "r²SCAN-D4": 6.64, "B2GP-PLYP-D3(BJ)": 6.77, "CCSD(T)": 6.97}, {"member": "Ta(NtBu)F", "note": "In ωB97M-V, Ta(NtBu)F is a mixture of spins (⟨S²⟩ is 0.31, against 0.00 for a pure singlet), and no energy is corrected for that.", "ωB97M-V": 7.19, "PBE0-D3(BJ)": 7.0, "r²SCAN-D4": 6.95, "B2GP-PLYP-D3(BJ)": 6.95, "CCSD(T)": 7.18}, {"member": "Ta(NtBu)F2", "ωB97M-V": 7.89, "PBE0-D3(BJ)": 7.82, "r²SCAN-D4": 7.79, "B2GP-PLYP-D3(BJ)": 7.75}, {"member": "Ta(NtBu)F3", "ωB97M-V": 9.14, "PBE0-D3(BJ)": 8.98, "r²SCAN-D4": 8.84, "B2GP-PLYP-D3(BJ)": 9.32}], "agreement": {"margin": 0.05, "all methods": {"on_each_member's_sign": {"agree": 4, "disagree": 0}, "on_each_pair's_order": {"agree": 6, "disagree": 0}}, "PBE0-D3(BJ) against ωB97M-V": {"on_each_member's_sign": {"agree": 4, "disagree": 0}, "on_each_pair's_order": {"agree": 6, "disagree": 0}, "mean_difference": -0.142, "mean_absolute_difference_as_percent_of_the_mean_size": 1.8, "mean_absolute_difference_in_changes_between_members_as_percent_of_their_mean_size": 5.0}, "r²SCAN-D4 against ωB97M-V": {"on_each_member's_sign": {"agree": 4, "disagree": 0}, "on_each_pair's_order": {"agree": 6, "disagree": 0}, "mean_difference": -0.223, "mean_absolute_difference_as_percent_of_the_mean_size": 2.9, "mean_absolute_difference_in_changes_between_members_as_percent_of_their_mean_size": 8.2}, "B2GP-PLYP-D3(BJ) against ωB97M-V": {"on_each_member's_sign": {"agree": 4, "disagree": 0}, "on_each_pair's_order": {"agree": 6, "disagree": 0}, "mean_difference": -0.08, "mean_absolute_difference_as_percent_of_the_mean_size": 2.2, "mean_absolute_difference_in_changes_between_members_as_percent_of_their_mean_size": 17.2}, "CCSD(T) against ωB97M-V": {"on_each_member's_sign": {"agree": 2, "disagree": 0}, "on_each_pair's_order": {"agree": 1, "disagree": 0}, "mean_difference": 0.035, "mean_absolute_difference_as_percent_of_the_mean_size": 0.6, "mean_absolute_difference_in_changes_between_members_as_percent_of_their_mean_size": 30.0}}}, {"quantity": "the adiabatic electron affinity, in eV", "methods_and_checks": ["Single points in PySCF, in a triple-zeta basis with diffuse functions (quadruple zeta for CCSD(T)), on ωB97X-D3(BJ) structures, with a shared spin–orbit shift and, unless the value is vertical, zero-point energy. A member may never have been made. Each ion has the lowest form that any start reached. Other isomers weren't searched for, and may lie lower. The check that follows covers only the members that are marked as within it. On 36 measured adiabatic electron affinities of transition metals' compounds (mostly oxides and carbonyls, with only two halides), ωB97M-V is off by a mean of 0.20 eV (9.8%), which passes the limit of 12% that was set beforehand, as do its trends."], "members": [{"member": "Ta(NtBu)", "note": "In the reference determinant of CCSD(T), Ta(NtBu)⁻ is a mixture of spins (⟨S²⟩ is 2.20, against 2.00 for a pure triplet), which makes CCSD(T) and B2GP-PLYP-D3(BJ) less sure.", "ωB97M-V": 0.41, "PBE0-D3(BJ)": 0.55, "r²SCAN-D4": 0.63, "B2GP-PLYP-D3(BJ)": 0.22, "CCSD(T)": 0.5}, {"member": "Ta(NtBu)F", "note": "In ωB97M-V, Ta(NtBu)F is a mixture of spins (⟨S²⟩ is 0.31, against 0.00 for a pure singlet), and no energy is corrected for that.", "ωB97M-V": 1.35, "PBE0-D3(BJ)": 1.2, "r²SCAN-D4": 1.19, "B2GP-PLYP-D3(BJ)": 1.3, "CCSD(T)": 1.33}, {"member": "Ta(NtBu)F2", "ωB97M-V": 1.46, "PBE0-D3(BJ)": 1.3, "r²SCAN-D4": 1.24, "B2GP-PLYP-D3(BJ)": 1.41}, {"member": "Ta(NtBu)F3", "ωB97M-V": 0.69, "PBE0-D3(BJ)": 0.62, "r²SCAN-D4": 0.64, "B2GP-PLYP-D3(BJ)": 0.55}], "agreement": {"margin": 0.05, "all methods": {"on_each_member's_sign": {"agree": 4, "disagree": 0}, "on_each_pair's_order": {"agree": 4, "disagree": 0, "too_close_to_tell": 2}}, "PBE0-D3(BJ) against ωB97M-V": {"on_each_member's_sign": {"agree": 4, "disagree": 0}, "on_each_pair's_order": {"agree": 6, "disagree": 0}, "mean_difference": -0.06, "mean_absolute_difference_as_percent_of_the_mean_size": 13.3, "mean_absolute_difference_in_changes_between_members_as_percent_of_their_mean_size": 25.7}, "r²SCAN-D4 against ωB97M-V": {"on_each_member's_sign": {"agree": 4, "disagree": 0}, "on_each_pair's_order": {"agree": 4, "disagree": 0, "too_close_to_tell": 2}, "mean_difference": -0.0525, "mean_absolute_difference_as_percent_of_the_mean_size": 16.6, "mean_absolute_difference_in_changes_between_members_as_percent_of_their_mean_size": 37.5}, "B2GP-PLYP-D3(BJ) against ωB97M-V": {"on_each_member's_sign": {"agree": 4, "disagree": 0}, "on_each_pair's_order": {"agree": 6, "disagree": 0}, "mean_difference": -0.107, "mean_absolute_difference_as_percent_of_the_mean_size": 11.0, "mean_absolute_difference_in_changes_between_members_as_percent_of_their_mean_size": 13.4}, "CCSD(T) against ωB97M-V": {"on_each_member's_sign": {"agree": 2, "disagree": 0}, "on_each_pair's_order": {"agree": 1, "disagree": 0}, "mean_difference": 0.035, "mean_absolute_difference_as_percent_of_the_mean_size": 6.3, "mean_absolute_difference_in_changes_between_members_as_percent_of_their_mean_size": 11.7}}}, {"quantity": "the peak of the total cross section for ionisation by electrons, in Å²", "methods_and_checks": ["The binary-encounter-Bethe (BEB) model, on PySCF's Hartree–Fock orbitals with its threshold moved to DFT's ionisation energy, or on G₀W₀'s levels from ωB97X-D3(BJ). Both have core potentials beyond Ne. On 1 measured peak cross section of a transition metal's compound, BEB on Hartree–Fock's levels is off by 0.30 Å² (2.0%), but that is too few to judge."], "members": [{"member": "Ta(NtBu)", "BEB on Hartree–Fock's levels": 18.8, "BEB on G₀W₀'s levels": 21.1}, {"member": "Ta(NtBu)F", "note": "In ωB97M-V, Ta(NtBu)F is a mixture of spins (⟨S²⟩ is 0.31, against 0.00 for a pure singlet), and no energy is corrected for that.", "BEB on Hartree–Fock's levels": 18.3, "BEB on G₀W₀'s levels": 20.5}, {"member": "Ta(NtBu)F2", "BEB on Hartree–Fock's levels": 17.9, "BEB on G₀W₀'s levels": 20.7}, {"member": "Ta(NtBu)F3", "BEB on Hartree–Fock's levels": 18.2, "BEB on G₀W₀'s levels": 20.8}], "agreement": {"BEB on G₀W₀'s levels against BEB on Hartree–Fock's levels": {"on_each_member's_sign": {"agree": 4, "disagree": 0}, "on_each_pair's_order": {"agree": 4, "disagree": 2}, "mean_difference": 2.48, "mean_absolute_difference_as_percent_of_the_mean_size": 13.5, "mean_absolute_difference_in_changes_between_members_as_percent_of_their_mean_size": 75.0}}}, {"quantity": "the mean static electronic polarisability, in Å³", "methods_and_checks": ["ωB97M-V without its VV10 term, in PySCF, with all electrons in x2c-TZVPPall and diffuse functions. The polarisability is the electronic part alone, from the dipole in small static fields. The check that follows covers only the members that are marked as within it. On 16 measured polarisabilities (of hydrides, halides, three metallocenes and OsO4), ωB97M-V is off by a mean of 0.31 Å³ (3.6%), which passes the limit of 6% that was set beforehand, as do its trends."], "members": [{"member": "Ta(NtBu)", "ωB97M-V": 20.7}, {"member": "Ta(NtBu)F", "note": "In ωB97M-V, Ta(NtBu)F is a mixture of spins (⟨S²⟩ is 0.31, against 0.00 for a pure singlet), and no energy is corrected for that.", "ωB97M-V": 18.4}, {"member": "Ta(NtBu)F2", "ωB97M-V": 15.2}, {"member": "Ta(NtBu)F3", "ωB97M-V": 14.4}]}]}